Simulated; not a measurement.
{"series": "Core levels after adsorption of the radicals CH3, NH2, OH and F on bare Al(111)", "what_changes": "the element", "about": "These values are gathered from the members' own records, and the series may have further members that aren't given here. A pair of members is compared in the methods that have both. The methods disagree on it if two put it in opposite orders, each by more than any stated margin, and it's otherwise too close to tell if one is within that margin. Signs are counted likewise. A percentage is null where the mean size is within the margin. Agreement between methods doesn't show that they're right.", "quantities": [{"quantity": "shift from the substrate's own line, of a surface atom that the species has changed, in eV", "methods_and_checks": ["Plane-wave PAW DFT in VASP 6.6.1, as the difference of total energies with and without a core hole, corrected on a surface for the hole's periodic images. Each functional takes the same structure, which r²SCAN+rVV10 in our DFT code relaxed, mostly from a learned potential's proposal. Each element's binding energies are tied to one measured line, so the functionals' agreement on their size shows little, and it's their changes between members that test them. The runs have a frozen core, and on our test molecules r²SCAN's 2p shifts of Al, Si, P and S were on average 6 to 7% larger than all-electron PySCF's, by up to 0.6 eV, and some metals' were off by as large a share or more. A small shift whose initial- and final-state parts nearly cancel can be off by a larger one. A member with unlike atoms of an element gives the sort that its note names. Unless the quantity names an element, that atom can be of another element from one member to the next, as the one that binds comes first. Outside metals each face has its own zero, its vacuum level, so a change of binding energy between faces includes that of their potentials, and spectra wouldn't show it as it stands. Members can differ in their site and coverage, and their own records have the known errors."], "members": [{"member": "NH2", "note": "2p3/2 of surface Al bonded to 9 Al, and to N of the species; its sort is unchecked against measurements", "r²SCAN": 0.42, "RPBE": 0.42, "PBEsol": 0.42}, {"member": "OH", "note": "2p3/2 of surface Al bonded to 9 Al, and to O of the species; its sort is unchecked against measurements", "r²SCAN": 0.52, "RPBE": 0.52, "PBEsol": 0.52}, {"member": "F", "note": "2p3/2 of surface Al bonded to 6 Al, and to F of the species; its sort is unchecked against measurements", "r²SCAN": 0.29, "RPBE": 0.31, "PBEsol": 0.3}], "agreement": {"margin": 0.1, "all methods": {"on_each_member's_sign": {"agree": 3, "disagree": 0}, "on_each_pair's_order": {"agree": 2, "disagree": 0, "too_close_to_tell": 1}}, "RPBE against r²SCAN": {"on_each_member's_sign": {"agree": 3, "disagree": 0}, "on_each_pair's_order": {"agree": 2, "disagree": 0, "too_close_to_tell": 1}, "mean_difference": 0.00667, "mean_absolute_difference_as_percent_of_the_mean_size": 1.6, "mean_absolute_difference_in_changes_between_members_as_percent_of_their_mean_size": 8.7}, "PBEsol against r²SCAN": {"on_each_member's_sign": {"agree": 3, "disagree": 0}, "on_each_pair's_order": {"agree": 2, "disagree": 0, "too_close_to_tell": 1}, "mean_difference": 0.00333, "mean_absolute_difference_as_percent_of_the_mean_size": 0.8, "mean_absolute_difference_in_changes_between_members_as_percent_of_their_mean_size": 4.3}}}]}